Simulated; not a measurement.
{"formula": "Cs2KGaCl6", "space_group": "Fm-3m", "property": "spin–orbit splittings at the band edges", "method": {"name": "r²SCAN with spin–orbit coupling", "program": "dft", "known_error": "In our tests on 11 semiconductors with no atom heavier than tellurium, r²SCAN's split-off energies were typically 5% under the measured ones (in Carrier and Wei, arXiv:cond-mat/0403409), while its gaps are usually too narrow, and its spin splittings have had only one test against measurement (Sakano et al., arXiv:1205.3005)."}, "notes": ["The bands, and so the gap, were made self-consistent with spin–orbit coupling, with no atom moved.", "The crystal has an inversion, which with time reversal keeps every level twofold, so no band's spins are split.", "The remaining notes are on the crystal's structure and ground state.", "The gap of a halide in r²SCAN+rVV10 is typically 25 to 35% too narrow, by our tests."], "values": {"r²SCAN_gap_without_the_coupling_eV": 4.09, "r²SCAN_gap_with_the_coupling_eV": 4.07, "valence_top_at": "Γ", "conduction_bottom_at": "Γ", "valence_split_off_energy_eV": 0.066, "valence_spin_splitting_meV": 0, "valence_spin_splitting_coefficient_α_eV_Å": 0, "conduction_spin_splitting_meV": 0, "conduction_spin_splitting_coefficient_α_eV_Å": 0}, "structure": {"cell": {"a": 10.598}, "sites": [["Cs", "8c", 0.25, 0.25, 0.25], ["K", "4a", 0, 0, 0], ["Ga", "4b", 0.5, 0.5, 0.5], ["Cl", "24e", 0.2767, 0, 0]], "relaxed_in": "r²SCAN+rVV10", "starting_structure": "a calculated one from the Alexandria database"}, "ground_state": {"method": "r²SCAN+rVV10", "program": "dft", "energy_above_hull_meV_per_atom": 16, "magnetic_order": "none"}, "notes_on_the_results": {"notes": ["Without the coupling, the valence edge at Γ is a threefold level. With it, the edge there is fourfold, counting spins, and a twofold level lies 66 meV lower, which is the split-off energy.", "Without the coupling, the conduction edge isn't a threefold level that lies clear of the other bands, so it gets no split-off energy."]}, "run_times": {"this_property": ["r²SCAN single point, 2 runs (10 atoms): 3 s (3×3×3 k-mesh) and 10 s (5×5×5 k-mesh) on 4 vCPUs (Intel Xeon).", "r²SCAN single point with band energies, 2 runs (10 atoms, 3×3×3 k-mesh): 3 s (bands at 2 k-points) and 5 s (bands at 20 k-points) on 4 vCPUs (Intel Xeon).", "r²SCAN+SOC single point with band energies (10 atoms, 3×3×3 k-mesh, with a search for the band edges over many further k-points): 6 s on 16 vCPUs (Intel Xeon).", "Together these used 3.0 vCPU-minutes."]}}